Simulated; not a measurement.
{"formula": "NbPd12Au3", "space_group": "P4/mmm", "property": "relaxed structure and formation energy", "method": {"name": "r²SCAN", "program": "dft", "known_error": "On alloys and other crystals with few anions or none in our tests, it missed measured formation enthalpies by 0.05 eV per atom and volumes by 1.5% on average. Its competing phases and elements may have used any of our builds. Put on one zero, their energies agreed within 0.13 meV per atom in nine of ten, but about one magnetic run in fifty ended in another state."}, "notes": ["A learned potential took the relaxation's first steps, and DFT finished it. No distortion of lower symmetry was looked for, except any that an order of spins or orbitals brings, so the crystal may be unstable against one.", "The values with spin–orbit coupling rest on a further run, with no atom moved and the spins started along c. All the others leave it out.", "The hull is built from a list of measured and predicted phases of these elements, in the same method. Most of those were relaxed by a learned potential and then loosely by DFT, which in a few left the potential's cell as it was.", "In our tests the cohesive energies of 22 transition metals missed by 0.4 eV per atom on average, and a compound carries its elements' errors in proportion.", "The states at the Fermi level are averaged over about 0.1 eV.", "A label such as Pd1 counts that element's sites, in the structure's order.", "The formation energy is relative to bcc Nb, fcc Pd (ferromagnetic in r²SCAN, unlike the real metal; the moments lower that metal by about 10 meV per Pd atom) and fcc Au.", "Our list of phases has no other structure of this formula, so none was compared."], "caution": "Some of these results are doubtful; see the notes after them.", "values": {"formation_energy_eV_per_atom": -0.188, "energy_above_hull_meV_per_atom": 22, "cohesive_energy_eV_per_atom": 4.31, "band_gap_eV": 0.0, "states_at_fermi_level_per_eV_per_atom": 0.8, "unenhanced_sommerfeld_coefficient_mJ_per_K2_per_mol_of_atoms": 1.89, "density_g_per_cm3": 13.14, "volume_Å3_per_atom": 15.49, "magnetic_order": "ferromagnetic", "kind_of_order_is_decided_in_this_method": false, "net_moment_μB_per_formula_unit": 1.03, "formation_energy_with_spin_orbit_eV_per_atom": -0.191, "band_gap_with_spin_orbit_eV": 0.0, "states_at_fermi_level_with_spin_orbit_per_eV_per_atom": 0.85, "dimensions_of_bonding": 3, "is_polar": false, "nearest_neighbours_Å": {"Nb–Pd": 2.73, "Pd–Pd": 2.73, "Pd–Au": 2.8}, "neighbours": {"Nb": "12 Pd (8 at 2.73 and 4 at 2.80 Å) [cuboctahedron]", "Pd1": "8 Pd at 2.73 Å and 4 Nb at 2.80 Å [cuboctahedron]", "Pd2 and Pd3": "4 Au at 2.80 Å and 8 Pd at 2.80 to 2.84 Å [cuboctahedron]", "Pd4": "2 Nb at 2.73 Å, 8 Pd (2 at 2.73, 4 at 2.80 and 2 at 2.84 Å) and 2 Au at 2.86 Å [cuboctahedron]", "Pd5": "8 Pd (6 at 2.80 and 2 at 2.82 Å) and 4 Au (2 at 2.80 and 2 at 2.81 Å) [cuboctahedron]", "Au1 and Au2": "12 Pd at 2.80 to 2.86 Å [cuboctahedron]"}, "shortest_distances_of_other_pairs_Å": {"Nb–Au": 3.94, "Nb–Nb": 3.96, "Au–Au": 3.96}, "lowest_mixture_of_other_formulas": [{"formula": "NbPd8", "space_group": "I4/mmm", "share_of_atoms": 0.562, "formation_energy_eV_per_atom": -0.299, "structure_is_from": "OQMD"}, {"formula": "PdAu", "space_group": "I4_1/amd", "share_of_atoms": 0.312, "formation_energy_eV_per_atom": -0.111, "structure_is_from": "our own calculations"}, {"formula": "Pd3Au", "space_group": "Pm-3m", "share_of_atoms": 0.125, "formation_energy_eV_per_atom": -0.055, "structure_is_from": "the Materials Project"}], "energy_above_that_mixture_meV_per_atom": 22}, "structure": {"cell": {"a": 3.956, "c": 15.829}, "sites": [["Nb", "1a", 0, 0, 0], ["Pd", "1c", 0.5, 0.5, 0], ["Pd", "1d", 0.5, 0.5, 0.5], ["Pd", "2h", 0.5, 0.5, 0.2476], ["Pd", "4i", 0, 0.5, 0.1191], ["Pd", "4i", 0, 0.5, 0.375], ["Au", "1b", 0, 0, 0.5], ["Au", "2g", 0, 0, 0.2492]], "relaxed_in": "r²SCAN", "before_relaxation": {"source": "a calculated one from the Alexandria database", "space_group": "P4/mmm", "cell": {"a": 3.996, "c": 15.993}, "sites": [["Nb", "1a", 0, 0, 0], ["Pd", "1c", 0.5, 0.5, 0], ["Pd", "1d", 0.5, 0.5, 0.5], ["Pd", "2h", 0.5, 0.5, 0.2476], ["Pd", "4i", 0, 0.5, 0.1191], ["Pd", "4i", 0, 0.5, 0.3748], ["Au", "1b", 0, 0, 0.5], ["Au", "2g", 0, 0, 0.249]]}}, "notes_on_the_results": {"notes": ["The magnetic order is undecided, since the lowest states are too close to rank with confidence. DFT often gives a metal weak moments that the real one lacks, so this one's may not be real."]}, "run_times": {"relaxation_and_ground_state": ["The learned potential PET-MAD, first guess at the structure, which DFT may not use (16 atoms): 16 s on 4 vCPUs (AMD EPYC).", "r²SCAN single point, 2 runs (16 atoms): 13 s (243 k-points, light settings) and 27 s (32 k-points, spin-polarised) on 4 vCPUs.", "r²SCAN single point, 12 runs (spin-polarised): from 9 s (16 atoms, 243 k-points, light settings) to 3.0 min (32 atoms, 128 k-points, light settings) on 16 vCPUs, summing to 11 min.", "r²SCAN relaxation (16 atoms, 196 k-points, spin-polarised, 5 steps): 55 s on 16 vCPUs (Intel Xeon).", "r²SCAN single point with band energies (16 atoms, 1,152 k-points, bands at 111 k-points, spin-polarised): 42 s on 16 vCPUs (AMD EPYC).", "r²SCAN single point with density of states (16 atoms, 98 k-points, 784-point k-mesh for the density of states, spin-polarised): 22 s on 16 vCPUs (AMD EPYC).", "r²SCAN+SOC single point with density of states (16 atoms, 98 k-points, 784-point k-mesh for the density of states): 70 s on 16 vCPUs (AMD EPYC).", "Together these used 3.8 vCPU-hours."]}}